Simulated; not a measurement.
{"formula": "TaCo2Ni", "space_group": "I-4m2", "property": "magnetocrystalline anisotropy and orbital moments", "method": {"name": "r²SCAN with spin–orbit coupling, in the projected form, by second variation, summed by tetrahedra", "program": "dft", "known_error": "On 20 ferromagnetic metals in our tests, given their measured structures and orders, it had the measured easy direction for 16 and the anisotropy constant within a factor of two for 10, but another order can reverse its sign. r²SCAN has no unique form for spins that can tilt. On 60 random magnets with small cells, in the DFT code but with smearing, older PAW data and coarser k-meshes, the spin–orbit part in its multicollinear form, which we trust less, differed from the projected form's by a median of 21%, and had the other sign for 6. In the projected form, second variation came within 10% of self-consistent runs for 56 of the 58 of those that had both."}, "notes": ["The anisotropy field is 2K/M, the magnetic hardness is √(K/μ₀M²), and the bound on the energy product is for a coercivity as large as that field.", "The anisotropy is for 0 K, and includes the dipolar energy. We haven't tested the orbital moments against measurements.", "An element's sites are numbered as they come in the structure.", "The remaining notes are on the crystal's structure and ground state.", "r²SCAN puts the magnetic metals Cr, Fe and Co too low in energy beside many of their compounds, so one that has been made can seem unstable, most of all where that element is among its competing phases.", "r²SCAN can give a metal moments that are too large, or that the real one lacks, and can choose the wrong order."], "caution": "Some of these results are doubtful; see the notes after them.", "values": {"anisotropy_constant_MJ_per_m3": 0.099, "anisotropy_energy_meV_per_magnetic_atom": 0.015, "easy_axis": "c", "direction_is_clear_of_the_k_point_error": true, "anisotropy_field_T": 0.49, "magnetic_hardness_parameter": 0.69, "bound_on_the_energy_product_kJ_per_m3": 51, "spin_magnetisation_T": 0.51, "orbital_moments_μB": {"spins along c": {"Ta": 0.016, "Co1": 0.083, "Co2": 0.049, "Ni": -0.008}, "spins along a": {"Ta": 0.005, "Co1": 0.069, "Co2": 0.055, "Ni": -0.008}}}, "structure": {"cell": {"a": 3.642, "c": 7.318}, "sites": [["Ta", "2a", 0, 0, 0], ["Co", "2b", 0, 0, 0.5], ["Co", "2c", 0, 0.5, 0.25], ["Ni", "2d", 0, 0.5, 0.75]], "relaxed_in": "r²SCAN", "starting_structure": "a calculated one from the Alexandria database"}, "ground_state": {"method": "r²SCAN", "program": "dft", "energy_above_hull_meV_per_atom": 39, "magnetic_order": "ferromagnetic"}, "notes_on_the_results": {"notes": ["Spin–orbit coupling is added to the collinear state by second variation. In r²SCAN the spin moments within atomic spheres are Ta −0.24, Co1 1.45, Co2 1.20, Ni 0.04 μB.", "The easy axis is c. Spins at right angles to it, along a, cost 0.0150 meV per magnetic atom more, so K = 0.099 MJ/m³, to within about 0.029 from the k-points and how they are summed.", "In meV per magnetic atom, the energy along a less that along c is made of +0.0183 from spin–orbit coupling in second variation with smearing, −0.0088 from removing the smearing and +0.0055 from the dipolar fields between the atoms (without a sample's shape). Half the change in each element's spin–orbit energy is Ta +0.1369, Co −0.0573, Ni −0.0304. That splits what two elements cause together equally between them, and would add up to the first part if second order were exact. Here the shares add up to +0.0493, which is far from it, so they are at best a rough guide to which element causes the anisotropy.", "Orbital moments are means over a site's atoms, projected on orthogonalised (Löwdin) atomic orbitals, in second variation, and positive where parallel to the atom's spin.", "The elements' parts add up to far more than the first part, as second order isn't enough, so second variation may be far off a self-consistent result.", "The dipolar part is summed over the spin density of the run without spin–orbit coupling. It leaves out each atom's field on itself, taking an atom to be all the points that lie nearest to it. With touching spheres as the atoms, it would be +0.0054 meV per magnetic atom, in place of +0.0055.", "In its projected form, r²SCAN sees the spin density only along the direction that is being tested, so a tilt of the spins away from that direction has no exchange field.", "By the DFT code's own check, second variation's spin–orbit part may be off even in sign, through terms of higher order in the coupling or too coarse a k-mesh.", "The finest k-mesh has 23,328 points. The directions' energies are summed on it by tetrahedra, which have no smearing but converge more slowly with the k-mesh. The density, the spin and orbital moments and the elements' shares have a Gaussian smearing of 0.1 eV. The PAW data and the cutoff, of 561 eV, are the defaults of the DFT code.", "The remaining notes are on the crystal's structure and ground state.", "The crystal lies 39 meV per atom above another structure of this formula, one from our own calculations in space group Cmcm."]}, "run_times": {"this_property": ["r²SCAN single point (4 atoms, 864 k-points, spin-polarised): 16 s on 4 vCPUs (Intel Xeon).", "NumPy and SciPy, dipolar sum over the spin density: 1 s on 4 vCPUs (Intel Xeon).", "r²SCAN single point with force-theorem magnetic anisotropy, continued from the converged state, 2 runs (4 atoms, 864 k-points, spin-polarised): 2.3 min (6,912-point k-mesh for the non-self-consistent bands) and 6.9 min (23,328-point k-mesh for the non-self-consistent bands) on 4 vCPUs (Intel Xeon).", "Together these used 38 vCPU-minutes."]}}